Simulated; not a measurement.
{"material": "amorphous SiO₂/largely crystalline HfO₂ with an oxide layer of 75% Li and 25% Pr", "family": "dipole layers between amorphous silica and largely crystalline hafnia", "design": {"dopant": "Pr", "codopant": "Li", "share": 75}, "added_cations_1e14_per_cm2": {"Li": 5.44, "Pr": 1.81}, "method": "Learned potentials made this structure. NEP89 quenched the two films, and PET-MAD relaxed them, and then, with every mass set to 25 u, melted the middle of the stack at 5000 K, held it at 3200 K for 4.5 ps, cooled it to 1400 K in 9 ps and then to 100 K, and relaxed it. r²SCAN in our DFT code at 500 eV (PAW, Γ point, dipole correction) then relaxed it for up to 12 steps, towards 0.12 eV/Å. Atoms tagged 0 stayed where the potentials put them, and those tagged 2 moved as one body. The undoped stacks' and crystalline oxides' values were calculated beforehand in our DFT code, with the same PAW files. A threshold shift is the vacuum step of a blank, which is the same stack with a layer of HfO₂, less this stack's. The learned potential is poor for open 4f shells, so it melted La in place of Pr, and only the DFT relaxation tells the two apart. There Pr is trivalent, with its 4f electrons held in the core, so their levels are left out of the gap.", "check_against_measurements": "This method missed its check: for six elements, differences between mean shifts were 0.32 V off, where 0.25 was allowed and predicting no change gives 0.44. That supports a large change's direction, and not its size. The other quantities are unchecked. No measured shift was compared for Li. No measured shift was compared for Pr.", "limits": "There is no silicon channel, gate metal or fixed charge, and the layer was put at the interface by hand. The potentials have no explicit long-range electrostatics. PET-MAD's energies favour large dipoles more than r²SCAN's do, so it probably exaggerates differences between layers. The slab's free faces can set its gap. The melt's height is fixed by an assumed volume for each oxide, which the added thickness mostly repeats.", "note": "This is one small glass. Its step scatters from glass to glass by 0.6 to 1.2 V, depending on the layer, so only the mean of many is a prediction. A state's shares are as our DFT code divides it among the atoms, and another division would give other shares.", "caution": "Some of these results are doubtful; see the notes after them.", "zero_of_the_shifts": "The blank only adds HfO₂ to HfO₂, which should shift nothing, yet its vacuum step lies 0.26 ± 0.05 V from that of the stack with no layer, for an unknown cause. So the zero of these shifts is unsure by about that much, and those from the blank were mostly more negative than the measured ones.", "threshold_shift_of_all_cells_V": {"mean": -0.906, "standard_error": 0.068, "cells": 128, "mean_from_the_stack_with_no_layer": -0.641}, "r2SCAN": {"vacuum_step_hafnia_less_silica_eV": 0.153, "slab_gap_eV": 4.088, "highest_filled_state_shares": {"O": 0.95, "Si": 0.0, "Hf": 0.04, "Pr": 0.0, "Li": 0.0}, "lowest_empty_state_shares": {"O": 0.68, "Si": 0.22, "Hf": 0.02, "Pr": 0.01, "Li": 0.07}, "threshold_shift_V": -2.077, "largest_force_left_eV_per_angstrom": 0.98, "dopants": {"Li": {"effective_coordination_number": 3.27, "oxygen_bond_angstrom": 2.0, "share_of_its_oxygens_on_Si": 0.73, "share_of_its_oxygens_on_Hf": 0.41}, "Pr": {"effective_coordination_number": 5.79, "oxygen_bond_angstrom": 2.42, "share_of_its_oxygens_on_Si": 0.67, "share_of_its_oxygens_on_Hf": 0.58}}, "Si_O_Si_bridges": 41, "oxygens_on_one_Si": 14, "O_O_bonds": 0}, "structure_from_the_learned_potentials": {"cell_angstrom": [10.5, 10.5, 28.0], "elements": "O O O O O Si O Si O O O O Si O Si O Si O Si O O O O Si O Si Si Si O Si O O O Si O Si Si O Si Si O O Si O O Si O Si O O O O O O O Si Si O O O O Si O O O O O O Si O O Si O O O O Hf O Hf Hf Hf Hf O O O O O O O Hf O O O O O O Hf O Hf Hf O O O O O O Hf O O O O Hf O Hf O O O Hf O Hf O O O O Hf O O O O O Hf Hf Hf O O Hf Hf O O Hf O Hf Hf Hf Pr O O O Pr O O Li Li Li Li Li O Li", "tags": "11101000101010011001111111101001000111111101001000110011101000000100001011211122222121222121112122121111212211212121222222112212221211111211211211111111111111", "positions_angstrom": [[3.622, 1.898, 10.196], [2.186, 7.788, 9.989], [6.048, 5.833, 11.597], [7.817, 4.798, 8.05], [0.648, 4.037, 12.128], [1.522, 1.25, 6.299], [5.402, 3.393, 7.793], [4.64, 0.647, 6.43], [6.329, 10.337, 13.062], [2.52, 8.545, 5.479], [4.171, 4.756, 9.872], [1.077, 5.396, 6.78], [4.393, 0.691, 9.543], [9.558, 6.74, 8.011], [8.636, 4.002, 6.894], [9.447, 0.994, 9.268], [2.292, 7.651, 11.684], [3.071, 0.876, 6.185], [10.462, 2.067, 8.652], [2.571, 8.955, 12.54], [0.174, 8.33, 17.279], [7.688, 6.785, 9.825], [4.81, 3.182, 14.997], [10.027, 6.927, 13.159], [8.995, 2.683, 11.184], [3.651, 6.16, 15.439], [6.648, 9.989, 11.53], [1.106, 8.886, 6.196], [8.586, 6.693, 12.306], [4.436, 5.568, 5.798], [0.708, 10.421, 5.736], [0.675, 2.954, 9.813], [4.964, 9.688, 5.796], [10.241, 6.297, 6.592], [1.336, 2.779, 5.693], [6.99, 10.138, 14.578], [4.517, 5.329, 11.393], [8.126, 0.085, 11.282], [3.723, 3.645, 13.929], [9.32, 1.076, 10.901], [3.451, 6.489, 11.801], [9.675, 5.093, 10.046], [2.011, 4.146, 6.326], [0.21, 0.631, 11.573], [1.316, 8.785, 7.823], [4.153, 4.334, 8.278], [2.407, 2.731, 13.712], [5.995, 3.208, 6.268], [0.04, 7.7, 5.814], [4.352, 5.691, 7.419], [0.75, 7.056, 11.956], [8.496, 0.155, 14.871], [7.597, 3.036, 6.163], [9.241, 5.176, 5.924], [3.113, 10.103, 9.494], [10.208, 3.749, 10.899], [7.263, 6.913, 11.397], [9.753, 3.099, 7.635], [6.634, 8.378, 11.481], [5.626, 4.54, 5.404], [3.855, 8.33, 7.718], [4.02, 8.399, 6.088], [4.667, 7.1, 5.352], [5.421, 1.825, 5.664], [1.115, 1.322, 7.844], [5.575, 0.072, 10.486], [2.792, 3.655, 7.679], [5.012, 0.698, 8.014], [2.661, 8.774, 8.74], [3.067, 4.83, 5.284], [4.259, 4.06, 12.401], [8.626, 5.834, 8.979], [4.396, 8.77, 16.679], [7.277, 5.892, 16.976], [2.178, 2.096, 22.715], [3.526, 5.69, 17.004], [4.096, 9.793, 18.447], [2.36, 8.601, 18.612], [7.428, 8.494, 22.288], [2.176, 5.908, 21.193], [0.427, 8.495, 22.291], [0.428, 3.243, 22.29], [7.428, 7.021, 20.9], [9.217, 0.096, 19.164], [0.427, 9.745, 20.706], [0.136, 0.73, 17.077], [0.428, 1.772, 20.9], [5.678, 7.349, 22.714], [0.428, 4.495, 20.708], [6.228, 7.661, 16.765], [9.175, 9.788, 22.661], [2.57, 7.384, 15.434], [2.113, 5.759, 19.074], [0.715, 3.204, 16.326], [9.176, 2.096, 22.714], [2.055, 0.385, 15.277], [3.928, 8.494, 22.291], [7.426, 1.771, 20.9], [5.81, 2.049, 16.522], [5.677, 5.907, 21.192], [5.801, 8.562, 18.606], [5.558, 3.406, 18.03], [5.653, 5.656, 19.121], [5.787, 0.449, 15.291], [2.177, 7.347, 22.716], [10.292, 5.629, 14.074], [5.676, 0.658, 21.19], [9.177, 7.347, 22.715], [5.638, 0.538, 19.107], [7.982, 8.552, 17.336], [3.925, 4.493, 20.709], [0.493, 9.815, 18.555], [7.427, 9.744, 20.704], [1.816, 7.101, 17.392], [3.925, 9.744, 20.707], [7.423, 3.169, 15.876], [2.175, 9.789, 22.664], [2.176, 0.658, 21.191], [0.428, 7.022, 20.901], [9.177, 0.659, 21.189], [5.677, 2.098, 22.715], [5.676, 4.539, 22.666], [7.499, 1.038, 17.259], [9.144, 5.639, 19.091], [7.427, 3.243, 22.291], [3.927, 1.771, 20.901], [9.12, 3.302, 18.033], [3.927, 7.02, 20.904], [7.425, 4.494, 20.707], [2.174, 4.538, 22.667], [7.414, 4.628, 18.489], [9.178, 5.908, 21.191], [7.362, 9.992, 18.605], [9.962, 8.306, 13.969], [2.316, 3.269, 18.31], [2.002, 1.626, 17.022], [3.938, 4.53, 18.632], [9.177, 4.537, 22.664], [2.112, 0.575, 18.878], [9.068, 2.091, 16.33], [5.678, 9.789, 22.663], [0.397, 4.354, 18.399], [0.693, 3.832, 14.258], [3.927, 3.243, 22.291], [3.806, 9.605, 14.684], [6.787, 8.592, 15.004], [0.385, 5.743, 17.074], [3.966, 1.014, 17.091], [0.228, 0.044, 13.873], [2.951, 5.006, 14.493], [9.915, 2.347, 14.358], [9.075, 8.703, 15.768], [6.552, 4.854, 15.423], [0.456, 6.745, 10.058], [1.96, 0.726, 10.638], [2.777, 3.145, 11.235], [5.202, 6.42, 15.182], [9.243, 6.916, 17.623]]}, "structure_after_r2SCAN": {"cell_angstrom": [10.5, 10.5, 28.0], "elements": "O O O O O Si O Si O O O O Si O Si O Si O Si O O O O Si O Si Si Si O Si O O O Si O Si Si O Si Si O O Si O O Si O Si O O O O O O O Si Si O O O O Si O O O O O O Si O O Si O O O O Hf O Hf Hf Hf Hf O O O O O O O Hf O O O O O O Hf O Hf Hf O O O O O O Hf O O O O Hf O Hf O O O Hf O Hf O O O O Hf O O O O O Hf Hf Hf O O Hf Hf O O Hf O Hf Hf Hf Pr O O O Pr O O Li Li Li Li Li O Li", "tags": "11101000101010011001111111101001000111111101001000110011101000000100001011211122222121222121112122121111212211212121222222112212221211111211211211111111111111", "positions_angstrom": [[3.662, 2.061, 10.046], [2.169, 7.768, 9.923], [5.957, 5.881, 11.553], [7.817, 4.798, 8.05], [0.796, 4.105, 12.017], [1.522, 1.25, 6.299], [5.402, 3.393, 7.793], [4.64, 0.647, 6.43], [5.946, 10.388, 12.904], [2.52, 8.545, 5.479], [4.115, 4.817, 9.849], [1.077, 5.396, 6.78], [4.308, 0.75, 9.489], [9.558, 6.74, 8.011], [8.636, 4.002, 6.894], [9.478, 1.016, 9.353], [2.237, 7.736, 11.605], [3.071, 0.876, 6.185], [10.462, 2.067, 8.652], [2.566, 9.144, 12.253], [0.042, 9.07, 16.749], [7.585, 6.772, 9.717], [4.753, 3.969, 15.086], [9.875, 7.193, 12.994], [9.025, 2.77, 11.201], [3.38, 6.682, 14.962], [6.511, 10.06, 11.452], [1.106, 8.886, 6.196], [8.492, 6.848, 12.136], [4.436, 5.568, 5.798], [0.708, 10.421, 5.736], [0.68, 3.007, 9.77], [4.964, 9.688, 5.796], [10.241, 6.297, 6.592], [1.336, 2.779, 5.693], [6.591, 10.695, 14.437], [4.417, 5.384, 11.376], [7.957, 0.263, 11.292], [3.577, 4.024, 14.002], [9.27, 1.133, 10.986], [3.4, 6.604, 11.75], [9.679, 5.152, 10.055], [2.011, 4.146, 6.326], [0.09, 0.653, 11.757], [1.316, 8.785, 7.823], [4.153, 4.334, 8.278], [2.328, 2.967, 14.277], [5.995, 3.208, 6.268], [0.04, 7.7, 5.814], [4.352, 5.691, 7.419], [0.666, 7.245, 11.854], [8.178, 0.278, 14.483], [7.597, 3.036, 6.163], [9.241, 5.176, 5.924], [3.025, 10.153, 9.466], [10.244, 3.798, 10.866], [7.143, 6.978, 11.275], [9.753, 3.099, 7.635], [6.55, 8.455, 11.328], [5.626, 4.54, 5.404], [3.855, 8.33, 7.718], [4.02, 8.399, 6.088], [4.667, 7.1, 5.352], [5.421, 1.825, 5.664], [1.115, 1.322, 7.844], [5.467, 0.077, 10.378], [2.792, 3.655, 7.679], [5.012, 0.698, 8.014], [2.661, 8.774, 8.74], [3.067, 4.83, 5.284], [4.035, 4.142, 12.389], [8.626, 5.834, 8.979], [3.758, 9.029, 16.63], [7.097, 6.491, 16.434], [1.995, 2.906, 22.24], [3.339, 6.334, 16.546], [3.771, 10.454, 18.117], [2.007, 9.308, 18.428], [7.245, 9.303, 21.813], [1.993, 6.717, 20.718], [0.244, 9.304, 21.816], [0.245, 4.053, 21.815], [7.245, 7.83, 20.425], [9.023, 0.836, 18.684], [0.244, 10.555, 20.231], [-0.037, 1.358, 16.558], [0.245, 2.582, 20.425], [5.496, 8.158, 22.239], [0.245, 5.305, 20.233], [5.83, 8.022, 16.836], [8.992, 10.597, 22.186], [2.298, 7.886, 14.827], [1.994, 6.51, 18.628], [0.427, 3.864, 16.154], [8.994, 2.906, 22.239], [1.982, 0.515, 15.213], [3.745, 9.303, 21.816], [7.244, 2.58, 20.425], [5.629, 2.533, 16.566], [5.494, 6.717, 20.717], [5.499, 9.359, 18.355], [5.403, 4.073, 17.938], [5.467, 6.588, 18.491], [5.548, 1.382, 14.823], [1.994, 8.156, 22.241], [10.1, 5.891, 13.888], [5.493, 1.468, 20.715], [8.994, 8.156, 22.241], [5.522, 1.343, 18.525], [7.714, 8.923, 17.188], [3.742, 5.303, 20.234], [0.281, 10.499, 18.107], [7.244, 10.554, 20.229], [1.76, 7.899, 16.981], [3.742, 10.553, 20.232], [7.258, 3.954, 16.182], [1.992, 10.598, 22.189], [1.994, 1.468, 20.716], [0.245, 7.831, 20.426], [8.994, 1.468, 20.714], [5.494, 2.907, 22.24], [5.494, 5.349, 22.191], [7.407, 1.501, 16.743], [8.98, 6.358, 18.596], [7.244, 4.052, 21.816], [3.744, 2.581, 20.426], [9.095, 3.907, 17.928], [3.744, 7.829, 20.429], [7.242, 5.304, 20.232], [1.991, 5.348, 22.192], [7.327, 5.2, 17.91], [8.995, 6.717, 20.716], [7.2, 10.57, 18.178], [9.717, 8.555, 13.772], [2.24, 3.949, 17.827], [1.881, 2.234, 16.52], [3.764, 5.217, 18.187], [8.994, 5.346, 22.189], [1.876, 1.309, 18.404], [8.966, 2.792, 16.232], [5.495, 10.598, 22.188], [0.31, 5.117, 18.014], [0.526, 4.196, 14.122], [3.744, 4.052, 21.817], [3.747, 9.785, 14.413], [6.034, 9.365, 15.237], [0.335, 6.488, 16.669], [3.793, 1.595, 16.753], [-0.044, 0.264, 14.138], [2.676, 5.416, 14.188], [9.667, 2.768, 14.247], [8.421, 8.972, 15.32], [6.177, 5.361, 15.142], [0.43, 6.835, 9.946], [1.878, 0.077, 11.122], [2.584, 3.174, 10.932], [4.897, 7.021, 14.652], [9.216, 7.591, 17.207]]}, "notes_on_the_results": {"known_limit": "Where our DFT code holds a lanthanide's 4f shell in the core, it uses pslibrary's PAW files with an added f projector. That projector was set by agreement with VASP, so a repeat in VASP isn't wholly independent. "}, "run_times": ["melt and quench of 2 cells with the learned potential PET-MAD, 64 runs (158 atoms): 2,025 to 6,160 s each on 4 vCPUs (AMD EPYC, Intel Xeon).", "r²SCAN relaxation in our DFT code, 128 runs (158 atoms): 114 to 981 s each on 16 vCPUs (AMD EPYC, Intel Xeon).", "HSE06 single point in our DFT code, 4 runs (158 atoms): 711 to 928 s each on 16 vCPUs (Intel Xeon)."]}